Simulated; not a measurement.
{"formula": "C16H16N2O2", "space_group": "P-1", "property": "effective masses", "method": {"name": "r²SCAN+rVV10 without spin–orbit coupling or phonons, as the bare bands' conductivity masses, averaged over each edge's carriers at 300 K", "program": "The DFT code and BoltzTraP2 26.3.1"}, "notes": ["A carrier's mass is the harmonic mean over directions.", "The distance to the next band is the least at one k-point, among the states within 0.1 eV of the edge.", "Coordinates of k are in the reciprocal axes of the conventional cell.", "The remaining notes are on the crystal's structure and ground state.", "In a crystal of molecules, the gap in r²SCAN+rVV10 was typically 35 to 45% narrower than by G₀W₀ in our tests."], "caution": "Some of these results are doubtful; see the notes after them.", "structure": {"cell": {"a": 5.411, "b": 6.603, "c": 9.652, "alpha": 103.08, "beta": 96.65, "gamma": 106.79}, "sites": [["C", "2i", 0.0414, 0.1858, 0.4043], ["C", "2i", 0.058, 0.3589, 0.3254], ["C", "2i", 0.0602, 0.0846, 0.96], ["C", "2i", 0.0893, 0.6843, 0.1772], ["C", "2i", 0.154, 0.4695, 0.8289], ["C", "2i", 0.1661, 0.6289, 0.7551], ["C", "2i", 0.2987, 0.5148, 0.3303], ["C", "2i", 0.3153, 0.6758, 0.2581], ["H", "2i", 0.1076, 0.9697, 0.6571], ["H", "2i", 0.012, 0.7654, 0.4901], ["H", "2i", 0.229, 0.1556, 0.4233], ["H", "2i", 0.3059, 0.907, 0.08], ["H", "2i", 0.3303, 0.4692, 0.8938], ["H", "2i", 0.3559, 0.7503, 0.764], ["H", "2i", 0.478, 0.5084, 0.3891], ["H", "2i", 0.5045, 0.7918, 0.2599], ["O", "2i", 0.2955, 0.1395, 0.9541], ["N", "2i", 0.1229, 0.8441, 0.1005]], "relaxed_in": "r²SCAN+rVV10", "starting_structure": "a measured one from the Crystallography Open Database"}, "values": {"electron_mass_mₑ": 1.9, "electron_masses_by_direction_mₑ": {"at 3° from b": 0.72, "at 11° from [10−1]": 11, "at 28° from [111]": 17}, "electron_density_of_states_mass_mₑ": 3.8, "effective_density_of_conduction_states_at_300_K_per_cm3": 1.8e+20, "conduction_bottom_at": "zone-boundary point k = (0, 0, 0.5)", "distance_to_the_next_conduction_band_eV": 1.04, "hole_mass_mₑ": 3.9, "hole_masses_by_direction_mₑ": {"at 11° from b": 2.6, "at 7° from c": 3.5, "at 8° from the normal to the bc plane": 10}, "hole_density_of_states_mass_mₑ": 4.4, "effective_density_of_valence_states_at_300_K_per_cm3": 2.3e+20, "valence_top_at": "Γ", "distance_to_the_next_valence_band_eV": 0.02}, "ground_state": {"method": "r²SCAN+rVV10", "program": "dft", "energy_above_hull_meV_per_atom": 144, "magnetic_order": "none"}, "notes_on_the_results": {"notes": ["The remaining notes are on the crystal's structure and ground state.", "Its volume ends 8% smaller than in the measured structure from which it began. The calculation leaves out thermal and zero-point expansion."], "on_the_method": {"known_error": "We have no test on crystals of molecules or on bands as narrow as its holes', whose masses depend strongly on the functional, and whose real carriers often hop as small polarons."}}, "run_times": {"this_property": ["r²SCAN+rVV10 single point with band energies, 5 runs (36 atoms, 40 k-points): from 12 s (bands at 269 k-points) to 22 s (bands at 320 k-points) on 16 vCPUs (AMD EPYC), summing to 76 s.", "BoltzTraP2, band interpolation and Boltzmann transport (36 atoms, 3 bands, 631 irreducible k-points): 8 s on 4 vCPUs (AMD EPYC).", "Together these used 21 vCPU-minutes."]}}